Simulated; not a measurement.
{"formula": "GaAlO3", "space_group": "R32", "property": "point defect", "of": {"defect": "interstitial O"}, "method": {"name": "r²SCAN supercell at one k-point, searched from several starting structures in PBEsol, corrected for its size, and set against HSE06's band edges, with the energies of the states that are stable or nearly so from a larger supercell of 190 atoms", "program": "VASP 6.6.1, with our DFT code for the band edges and the permittivity, and pydefect 0.10.1 for the correction", "known_error": "This sort of defect wasn't checked systematically, but donors' levels deeper than 0.1 eV were 0.4 eV from measured ones on average, and anion vacancies' 0.6 eV; formation energies were 0.5 eV off for Schottky and Frenkel pairs, nearly all in halides, and a like calculation of neutral oxygen vacancies was 0.8 eV off; those tests had no larger supercell."}, "notes": ["Charges from +2 to −2 were calculated, in a supercell of 80 atoms whose images lie 9.8 Å apart. There, at one mean-value k-point, away from Γ, VASP relaxed 23 defect structures with PBEsol, and then, with r²SCAN, the best at each charge that the defect held. A relaxation stops, often at its first step in the second functional, once it is predicted to gain under 4 meV more in the first or 8 meV in the second, and that gain is counted. One that runs out of steps may have up to 50 meV left. The size correction (after Kumagai and Oba) uses a static permittivity of 10.7 to 14.9 by axis.", "O₂ is taken as no richer than at 1000 K and 1 bar, and all else is at 0 K.", "Each charge's spin was chosen in PBEsol, at a k-point that splits degenerate levels, so a higher one may be the true one. Only its likeliest places were calculated, so a lower one may have been missed. Only the nearest neighbours are listed, so longer bonds may be left out. HSE06 often makes so wide a gap too narrow, by a few tenths of an eV or, in the widest, by over 2 eV, so levels may lie further from one edge or both than is given, and one just inside the true gap may be missed. The edges' error also passes into the formation energies of charged states, and of those with a shallow or localised carrier.", "The remaining notes are on the crystal's structure and ground state.", "The gap in r²SCAN is typically 20 to 30% too narrow, by our tests."], "caution": "Some of these results are doubtful; see the notes after them.", "structure": {"cell": {"a": 4.876, "c": 13.212}, "sites": [["Ga", "6c", 0, 0, 0.1043], ["Al", "6c", 0, 0, 0.3971], ["O", "9d", 0.3165, 0, 0], ["O", "9e", 0.7055, 0, 0.5]], "relaxed_in": "r²SCAN", "starting_structure": "an ordered model of a disordered alloy, made by putting other elements into a structure from the Materials Project or the Crystallography Open Database and relaxing it with the learned potential PET-OMat"}, "values": {"host_band_gap_eV": 6.02, "stable_charges": [1, 0, -2], "further_charges_may_be_stable": true, "transition_levels": [{"charges": "+1/0", "above_valence_band_eV": 1.45, "below_conduction_band_eV": 4.57}, {"charges": "0/-2", "above_valence_band_eV": 3.88, "below_conduction_band_eV": 2.15}], "formation_energy_with_fermi_level_at_valence_band_top_eV": {"+1": 3.03, "0": 4.48, "-1": 8.8, "-2": 12.23}, "formation_energy_with_fermi_level_in_mid_gap_eV": 4.48, "growth_for_these_energies": {"favours_the_defect": "most", "chemical_potentials_from_elements_at_0_K_eV": {"O": -1.1}, "in_equilibrium_with": ["the phases into which the crystal would decompose, in its place", "O₂ gas at 1000 K and 1 bar"]}, "opposite_growth": {"chemical_potentials_from_elements_at_0_K_eV": {"O": -3.36}, "in_equilibrium_with": ["the phases into which the crystal would decompose, in its place", "solid Al₂O₃ from the Materials Project", "solid GaO from our own calculations"], "adds_to_formation_energy_eV": 2.26}, "unpaired_electrons": {"+1": 1, "0": 0, "-2": 0}, "capture_of_a_carrier": {"charge_before": -2, "captures": "hole", "zero_phonon_line_eV": 3.43, "relaxation_energy_eV": 1.77, "mean_phonon_energy_meV": 42, "huang_rhys_factor": 41.9, "classical_barrier_to_nonradiative_capture_eV": 0.39, "emission_peak_if_radiative_eV": 1.67, "emission_width_at_300_K_eV": 0.78}}, "ground_state": {"method": "r²SCAN", "program": "our DFT code", "energy_above_hull_meV_per_atom": 20, "magnetic_order": "none"}, "notes_on_the_results": {"notes": ["Aligned by the mean electrostatic potential, HSE06's valence-band top lies 0.85 eV below r²SCAN's, and its conduction-band bottom 0.22 eV above r²SCAN's, whose gap is 4.96 eV with the supercell's settings. Unless it is said below, a deep level stays put while those edges move, so its depth changes by that edge's shift.", "With r²SCAN, VASP also relaxed the states that are stable or nearly so in a larger supercell, of 190 atoms whose images lie 13.0 Å apart, and corrected them likewise. That changed their energies by −0.07 eV at +2, −0.05 eV at +1, −0.02 eV at 0, +0.02 eV at −1 and +0.05 eV at −2. The results include those changes, while the structures, the relaxation that follows a capture and any other state's energy are the first cell's. Counting from the valence-band top, the first cell alone gave (+2/+1) at 0.30 eV; (+1/0) at 1.43 eV; (0/−2) at 3.84 eV. Not all of that is settled.", "The level (0/−2) takes more than one electron at once (negative U), and there the charge −1 lies 0.44 eV higher.", "At a charge of −2, it has 2 Al at 1.86 to 2.02 Å, 2 Ga at 1.96 Å and 2 O at 2.20 to 2.25 Å, and one O atom has moved 1.2 Å away from it. At a charge of 0, it has 1 O at 1.48 Å, and one O atom has moved 0.7 Å away from it. At a charge of +1, with one unpaired electron and 49% of the atoms' spin on one O, it has 1 O at 1.37 Å. At a charge of +2, it has 1 O at 1.36 Å.", "These energies put the crystal 20 meV per atom above its competing phases of other formulas, which is within the functional's error, so it is taken as level with them, which narrows the chemical potentials' range or fixes them. From its element at 0 K, whatever else that would form, it costs 1.10 eV less.", "At a charge of −2 the defect can capture a hole from the valence-band top, which frees 3.43 eV. The atoms then move, by 3.4 amu^½ Å in mass-weighted distance, and give 1.77 eV to phonons, so the emission peaks at 1.67 eV. Of that relaxation, 0.32 eV is the correction for the cell's size, mostly for the ions' polarisation beyond it. The motion and its forces are only those within the cell. By the forces that set off that motion, the phonons' mean energy is 42 meV, and so the Huang–Rhys factor is 42. That makes the band 0.64 eV wide at half its height in the cold, and 0.78 eV at 300 K. The two states' parabolas cross 0.39 eV up, which is the classical barrier to capture without light. Any error in HSE06's gap passes into these energies. This capture is at the level (−1/−2), 3.43 eV above the valence-band top and 2.59 eV below the conduction-band bottom. That isn't among the levels above, since the state at a charge of −1 misses being stable by 0.44 eV where it comes nearest. In that state, with one unpaired electron and 82% of the atoms' spin on two O, it has 1 Al at 1.84 Å, 2 O at 1.94 to 2.16 Å and 2 Ga at 1.96 to 2.02 Å, and one O atom has moved 1.0 Å away from it. Stiff modes rule the phonons' mean energy, so the Huang–Rhys factor is a lower bound. The hole is taken from its band's edge, though by this method it first traps itself in this crystal, by 0.76 eV, which would lower the zero-phonon line by as much. In our tests in GaN, this method's emission peaks were 0.15 to 0.9 eV too low.", "At a charge of +2, but for the move of the valence-band top to HSE06's, holes are bound hardly more deeply than in the perfect crystal, if at all, and may lie on the host. So that charge isn't counted. Whether a charge more positive than +1 is stable isn't known, since that turns on an energy that this method can't give.", "These numbers aren't settled, and are only for information. With the Fermi level at the valence-band top, the formation energy came out at 2.71 eV at a charge of +2. Counted from the valence-band top, the runs put the level (+2/+1) at 0.32 eV."]}, "run_times": {"this_property": ["Our DFT code, r²SCAN single point (10 atoms, 100 k-points): 5 s on 4 vCPUs (AMD EPYC).", "Our DFT code, HSE06 single point with band energies (10 atoms, 4×4×4 k-mesh, bands at 3 k-points): 18 s on 16 vCPUs (AMD EPYC).", "Our DFT code, r²SCAN single point with band energies (10 atoms, 6×6×6 k-mesh, bands at 4 k-points): 8 s on 4 vCPUs (AMD EPYC).", "Our DFT code, r²SCAN DFPT Γ-point phonons, permittivity and Born charges with their ground state (10 atoms, 100 k-points, further k-points of its own for the field's response): 11 s on 16 vCPUs (AMD EPYC).", "pydefect, finite-size charge corrections, 26 runs: 1 to 3 s each on 4 vCPUs (AMD EPYC), summing to 62 s.", "Its runs, timed or not, include those on the perfect crystal, and any on an element, but not those behind its hull of competing phases."]}}